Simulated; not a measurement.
{"formula": "GdVO4", "space_group": "I4_1/a", "property": "magnetocrystalline anisotropy and orbital moments", "method": {"name": "r²SCAN with spin–orbit coupling, in the projected form, by second variation, and then self-consistently", "program": "dft", "known_error": "On insulators of Gd and Eu in our tests, the results that passed our checks missed the measured anisotropy by up to 0.4 meV for each such atom. r²SCAN has no unique form for spins that can tilt. On 60 random magnets with small cells, in the DFT code but with older PAW data and coarser k-meshes, the spin–orbit part in its multicollinear form, which we trust less, differed from the projected form's by a median of 21%, and had the other sign for 6."}, "notes": ["In the calculated order, spins are opposed in all of the Gd–Gd pairs at 3.81 Å and in none at 5.07 Å. The real crystal's pattern can be another.", "A half-filled f shell has next to no orbital moment, so its own anisotropy is small. In our tests on gadolinium and on compounds of it and of europium, the results that passed our checks missed the measured anisotropy by up to 0.4 meV for each such atom in insulators, in r²SCAN, and by up to 1.8 in metals, in PBEsol.", "The anisotropy is for 0 K, and includes the dipolar energy. We haven't tested the orbital moments against measurements.", "The remaining notes are on the crystal's structure and ground state.", "In a wide-gap oxide of Ti, V, Nb, Ta, Mo or W, the gap in r²SCAN is typically 0 to 15% below the measured edge of absorption, by our tests.", "r²SCAN can choose the wrong magnetic order, or give one to a crystal that really has none."], "caution": "Some of these results are doubtful; see the notes after them.", "values": {"anisotropy_constant_MJ_per_m3": -0.035, "anisotropy_energy_meV_per_magnetic_atom": -0.016, "easy_plane_at_right_angles_to": "c", "direction_is_clear_of_the_known_error": false, "orbital_moments_μB": {"spins along c": {"Gd": 0.014}, "spins along a": {"Gd": 0.013}}}, "structure": {"origin_choice": 2, "cell": {"a": 5.071, "c": 11.374}, "sites": [["Gd", "4a", 0, 0.25, 0.125], ["V", "4b", 0, 0.25, 0.625], ["O", "16f", 0.1409, 0.0016, 0.2952]], "relaxed_in": "r²SCAN", "starting_structure": "a guess, made by putting other elements into another crystal's structure, and relaxing or resizing it with learned potentials"}, "ground_state": {"method": "r²SCAN", "program": "dft", "energy_above_hull_meV_per_atom": 22, "magnetic_order": "antiferromagnetic"}, "notes_on_the_results": {"notes": ["Spin–orbit coupling is added to the collinear state by second variation, and then self-consistently. In r²SCAN the spin moments within atomic spheres are Gd ±6.89 μB. Without spin–orbit coupling, and on a rough k-mesh, the gap is about 3.3 eV. With the coupling, the narrowest in the self-consistent runs is 3.25 eV.", "The spins come out lying in the plane at right angles to c. Along c they cost 0.0160 meV per magnetic atom more, so K = −0.0351 MJ/m³, to within about 0.0009 from the k-points and their smearing. K is less than semilocal functionals can miss by for half-filled f shells, so which direction is easier isn't settled.", "In meV per magnetic atom, the energy along a less that along c is made of +0.088 from spin–orbit coupling in second variation, −0.001 from making it self-consistent and −0.102 from the dipolar fields between the atoms (without a sample's shape). Half the change in each element's spin–orbit energy is Gd +0.093, V +0.002, O −0.001. That splits what two elements cause together equally between them, and would add up to the first part if second order were exact.", "Orbital moments are means over a site's atoms, projected on orthogonalised (Löwdin) atomic orbitals, in second variation, and positive where parallel to the atom's spin.", "The dipolar part is summed over the spin density of the run without spin–orbit coupling. It leaves out each atom's field on itself, taking an atom to be all the points that lie nearest to it. With touching spheres as the atoms, it would be −0.103 meV per magnetic atom, in place of −0.102.", "In its projected form, r²SCAN sees the spin density only along the direction that is being tested, so a tilt of the spins away from that direction has no exchange field.", "The finest k-mesh has 600 points, with a smearing of 0.05 eV. The directions are compared by their free energies at that smearing. The PAW data and the cutoff, of 594 eV, are the defaults of the DFT code.", "The remaining notes are on the crystal's structure and ground state.", "The crystal lies 22 meV per atom above another structure of this formula, a measured one (COD 1527824) in space group I4_1/amd."]}, "run_times": {"this_property": ["r²SCAN single point (12 atoms, 75 k-points, spin-polarised): 17 s on 8 vCPUs (Intel Xeon).", "NumPy and SciPy, dipolar sum over the spin density: 8 s on 8 vCPUs (Intel Xeon).", "r²SCAN single point with force-theorem magnetic anisotropy, continued from the converged state (12 atoms, 75 k-points, 600-point k-mesh for the non-self-consistent bands, spin-polarised): 2.1 min on 8 vCPUs (Intel Xeon).", "r²SCAN+SOC single point, 2 runs (12 atoms, 600 k-points, non-collinear): 4.9 to 11 min each on 8 vCPUs (Intel Xeon).", "Together these used 2.4 vCPU-hours."]}}